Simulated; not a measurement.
{"formula": "LaNi2As2", "space_group": "P4/nmm", "property": "surface energy and work function", "of": {"face": "(0 0 1)", "terminations": ["La, with As at 1.12 Å beneath it as cut", "Ni, with 2 As at 1.08 Å beneath it as cut"]}, "method": {"name": "r²SCAN on a slab", "program": "dft", "known_error": "In our r²SCAN tests, work functions were 0.2 eV too low on average and up to 0.7 (37 faces of 16 crystals), and five elements' mean surface energies within 21% of measurement; compounds' are untested."}, "notes": ["The slab has no spin, so any moment that Ni would take up at the face is left out.", "The surface stress is rough: in our test on one face of a metal, it went from 0.8 to 1.9 N/m with the mesh and the thickness.", "The cut breaks 27.7 La–Ni (3.28 to 3.47 Å), 22.2 La–As (3.20 Å) and 5.5 Ni–As (2.43 Å) bonds per nm², for the two new faces together.", "The slab's two sides differ, so its energy and stress are their means, and any pair of numbers is in the order of the terminations.", "The slab is bare and stoichiometric. A learned potential (PET-OMat) chose its cut and starting positions, from which r²SCAN relaxed it, with its middle held. A reconstruction may have been missed, and no other thickness was tried.", "The remaining notes are on the crystal's structure and ground state.", "A real form can lie above another if it is made at high pressure or temperature. DFT can also misrank two forms, as r²SCAN puts rutile above anatase, and hcp Co above bcc."], "caution": "The crystal's structure or ground state is in some doubt; see the notes after the results.", "structure": {"origin_choice": 2, "cell": {"a": 4.25, "c": 9.428}, "sites": [["La", "2c", 0.25, 0.25, 0.2468], ["Ni", "2a", 0.75, 0.25, 0], ["Ni", "2c", 0.25, 0.25, 0.6149], ["As", "2b", 0.75, 0.25, 0.5], ["As", "2c", 0.25, 0.25, 0.8721]], "relaxed_in": "r²SCAN", "starting_structure": "a calculated one from the Materials Project", "slab": {"atoms": 20, "thickness_A": 18.9, "surface_cell": {"a": 4.25, "b": 4.25, "gamma": 90.0}}}, "values": {"mean_surface_energy_J_per_m2": 1.37, "work_function_eV": [2.27, 4.44], "mean_tensile_surface_stress_averaged_over_directions_N_per_m": 0.6, "outer_atoms_move_out_from_slab_middle_A": [{"La": -0.3}, {"Ni": -0.15}]}, "ground_state": {"method": "r²SCAN", "program": "dft", "energy_above_hull_meV_per_atom": 10, "magnetic_order": "none"}, "notes_on_the_results": {"notes": ["The remaining notes are on the crystal's structure and ground state.", "The crystal lies 10 meV per atom above another structure of this formula, one from our own calculations in space group Pnma."]}, "run_times": {"this_property": ["The learned potential PET-OMat, first guess at the structure, which DFT may not use (10 atoms): 10 s on 4 vCPUs (Intel Xeon).", "The learned potential PET-OMat, screening and relaxations of candidate slabs, 3 runs (at most 112 atoms): from 34 s (1 face) to 4.2 min (13 faces) on 16 vCPUs, summing to 5.3 min.", "r²SCAN relaxation in a fixed cell, 3 runs (cell with vacuum): from 25 s (20 atoms, 81 k-points, 4 steps) to 1.7 min (50 atoms, 24 k-points, 5 steps) on 16 vCPUs (AMD EPYC), summing to 2.7 min.", "r²SCAN single point, 6 runs: from 11 s (10 atoms, 1,183 k-points) to 62 s (50 atoms, 45 k-points, cell with vacuum) on 16 vCPUs (AMD EPYC), summing to 3.3 min.", "Together these used 3.0 vCPU-hours.", "These runs were for 3 cuts of its faces together."]}}